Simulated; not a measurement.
{"step": "PF3* → PF2* + F*", "face": "Mo₃Si(110)", "about": "Part of a network of reactions for the thermal atomic layer deposition of Mo3Si on itself. The slab was cut from the crystal at rev-vdW-DF2's lattice (a = 4.891 Å), and is 6.7 Å thick, with its lowest 44% of atoms held and Si outermost. In rev-vdW-DF2 it had the lowest surface energy of 15 endings of 5 low-index faces that aren't polar, each in its smallest cell, at chemical potentials midway between those of the film's equilibria with its two neighbouring solids. In rev-vdW-DF2's tests of this slab with Cl, CO and an adatom, a finer k-mesh than the energies' moved an energy of adsorption by up to 0.008 eV (0.5%), a wider cell (where the site was the same) by 0.005 eV (0.3%), and more held layers by 0.05 eV (3.1%), where the percentages are of those energies' mean size.", "method": "Plane-wave PAW DFT in our DFT code. rev-vdW-DF2 made the structures and vibrations, from starts that learned potentials proposed, and r²SCAN+rVV10, optB88-vdW and RPBE are single points on those structures. optB88-vdW is close kin to rev-vdW-DF2, so their agreement shows little, and RPBE has no dispersion, so it binds large fragments too weakly. A star marks what is adsorbed. Each fragment is alone in its cell on a clean face, where a film that grows is crowded and rough. Energies are electronic, with no zero-point energy unless they say so. The slab is Mo48Si24, with its lowest 32 atoms held, in a cell of 1.35 nm² by 22.5 Å, with a dipole correction. Its k-mesh is 2×2 shifted for structures and 3×3 shifted for energies, which are extrapolated from a Gaussian smearing of 0.2 eV. Each energy had a search for lower electronic states. rev-vdW-DF2's also tested for a magnet, and the other methods have spin only where it found one. Wavenumbers are with the slab held still, so by the reduced mass the stretch of a bond to one of its atoms is too low, by up to about half where that atom is much the lighter. Reactants and products are each at their lowest found, and apart, from runs that aren't among those timed here. Free molecules and solids were relaxed in rev-vdW-DF2 too, in cells and meshes of their own, and each method has one cutoff for them and the slab. Atoms count as bonded within 1.22 times the sum of their covalent radii plus 0.1 Å, and hollows of different stacking aren't told apart.", "search": "The learned potential PET-MAD began 18 scans and 40 guesses with the bonds half made, and refined the lowest, which it also tried at 24 other places. Another learned potential climbed from 32 copies of the lowest tops. DFT tried 3 of the lowest paths, and a lower one may exist. Moves between sites and conformers are taken to be faster than the step. One calculator jumped between all these structures, which is the likely cause of any warning on its trajectory's energy.", "known_errors": ["Against 15 barriers of small molecules on Ru, Rh, Ir and NiAl, derived from measurements (three are those of functionals that match molecular beams, one of them RPBE), the mean absolute error was 0.41 eV (46% of the mean size) in rev-vdW-DF2, 0.50 (55%) in r²SCAN+rVV10, 0.35 (39%) in optB88-vdW and 0.16 (18%) in RPBE. On average rev-vdW-DF2 put the 7 from the gas 0.56 eV (77%) too low, the 5 splittings on the surface 0.29 eV (31%) too low and the 3 recombinations 0.28 eV (22%) too high. In rev-vdW-DF2, 29 differences between them of over 0.2 eV (0.87 on average) were 58% off, and 86% had the right sign. So rev-vdW-DF2 missed our pass mark (0.2 eV and 25%, with differences under 50% off and 85% right in sign). RPBE met it. Trends between faces are barely tested. No measured case had a halogen, a precursor or a large ligand, or was on Mo or a silicide.", "A random 162 steps were searched again on PET-MAD alone, about three times as hard and from another seed. In rev-vdW-DF2 its top was over 0.1 eV lower (about 14% of a typical barrier) in 24, and that much higher in 11. Only 10 of the lower ones were converged saddles that lead to the products, and those were at most 0.5 eV lower.", "As a test of the program alone, VASP made r²SCAN+rVV10 single points on the same structures for 1099 steps of smaller fragments without spin. Its barriers differed from our DFT code's by a mean 0.004 eV (0.6% of their mean size), and by at most 0.03."], "outcome": "The top is a saddle that was converged on DFT's forces, with a negative curvature along its mode. DFT relaxations from its two sides gave the structures before and after it. Those could stop at 0.05 eV/Å, so either may be a shelf and no true minimum.", "top_above_the_reactants_eV": {"rev-vdW-DF2": 0.84, "r²SCAN+rVV10": 0.97, "optB88-vdW": 0.86, "RPBE": 0.91, "range": "0.13 eV, 15% of their mean size (0.13 eV without RPBE)"}, "top_above_the_free_molecule_eV": {"rev-vdW-DF2": -0.6, "r²SCAN+rVV10": -0.71, "optB88-vdW": -0.57, "RPBE": 0.04, "range": "0.75 eV, 156% of their mean size (0.14 eV without RPBE)", "signs": "differ, but only by RPBE's"}, "reaction_energy_eV": {"rev-vdW-DF2": -0.15, "r²SCAN+rVV10": -0.01, "optB88-vdW": -0.16, "RPBE": -0.2, "range": "0.19 eV, 146% of their mean size (0.15 eV without RPBE)", "signs": "too near zero to tell"}, "rates": {"about": "By transition-state theory, at kT/h over the highest in free energy of the top and the two sides, with no tunnelling, diffusion or count of equivalent paths. Where two fragments meet, a constant is per site, and is to be multiplied by both coverages. The adsorbate's atoms vibrate harmonically on a rigid slab, with imaginary modes and those under 50 cm⁻¹ raised to that, which understates the entropy of what is loosely bound.", "°C": [200, 300, 400], "forward": {"rev-vdW-DF2_zero_point_change_to_the_top_eV": -0.04, "rev-vdW-DF2_prefactor_over_the_top_at_300_°C_per_s": "2.9e+12", "log10_rate_constant_per_s": {"rev-vdW-DF2": [3.9, 5.4, 6.5], "r²SCAN+rVV10": [2.5, 4.3, 5.5], "optB88-vdW": [3.7, 5.2, 6.3], "RPBE": [3.2, 4.8, 6.0], "range": [1.4, 1.1, 1.0], "range_without_RPBE": [1.4, 1.1, 1.0]}}, "backward": {"rev-vdW-DF2_zero_point_change_to_the_top_eV": 0.0, "rev-vdW-DF2_prefactor_over_the_top_at_300_°C_per_s": "3.9e+12", "log10_rate_constant_per_s": {"rev-vdW-DF2": [2.0, 3.9, 5.2], "r²SCAN+rVV10": [2.2, 4.0, 5.3], "optB88-vdW": [1.7, 3.6, 5.0], "RPBE": [0.7, 2.8, 4.3], "range": [1.5, 1.2, 1.0], "range_without_RPBE": [0.5, 0.4, 0.3]}}, "from_the_gas": {"about": "Of an ideal gas that is trapped at every collision, and then either leaves or takes this step, on 15 sites a nm².", "collisions_per_site_and_s_at_10_Pa": [8600.0, 7800.0, 7200.0], "log10_chance_per_collision": {"rev-vdW-DF2": [0.0, -0.1, -0.2], "r²SCAN+rVV10": [0.0, 0.0, 0.0], "optB88-vdW": [0.0, -0.1, -0.3], "RPBE": [-5.1, -4.8, -4.6], "range": [5.1, 4.8, 4.6], "range_without_RPBE": [0.0, 0.1, 0.3]}}}, "in_rev-vdW-DF2": {"apart": {"PF3*": "P to 1 Mo", "F*": "F to 1 Si", "PF2*": "P to 2 Mo and 2 Si"}, "along_the_path": {"before": {"eV_against_the_top_on_the_structures_mesh": -0.84, "parting_P2–F4_Å": 1.59, "bonded": "P to 1 Mo"}, "top": {"eV_against_the_top_on_the_structures_mesh": 0.0, "parting_P2–F4_Å": 2.01, "bonded": "P to 1 Mo and 1 Si; F to 1 Si"}, "after": {"eV_against_the_top_on_the_structures_mesh": -0.18, "parting_P2–F4_Å": 2.69, "bonded": "P to 1 Mo and 1 Si; F to 1 Si"}}, "at_the_top": {"bonds_to_the_slab_Å": {"P2–Mo(s)": [2.25], "P2–Si(s)": [2.67], "F4–Si(s)": [1.85]}, "own_bonds_Å": {"F1–P2": 1.58, "P2–F3": 1.58, "P2–F4": 2.01}, "bader_charge_e": -0.68, "bader_charges_e": {"F1": -0.79, "P2": 1.71, "F3": -0.79, "F4": -0.81}, "work_function_eV": {"clean": 4.7, "with_it": 4.82}, "d_band_centre_of_the_bonded_atoms_when_clean_eV": -0.28, "largest_move_of_a_slab_atom_Å": 0.15, "wavenumbers_cm-1": "178i 35 86 105 182 216 249 290 393 473 814 826", "structure_Å": "F1 0.00 0.00 2.89; P2 -0.25 -1.05 1.74; F3 -0.54 -2.29 2.67; F4 -2.20 -0.58 1.86; Mo(s) 0.32 -1.06 -0.44; Si(s) -2.14 -0.20 0.05"}}, "notes": ["No barrier was sought between the gas and its adsorbed state."], "run_times": ["a search for a fragment's poses with the learned potential PET-MAD (76 atoms): 489 s on 16 vCPUs (AMD EPYC).", "a search for a step's saddles with the learned potential PET-MAD (76 atoms): 1,019 s on 16 vCPUs (AMD EPYC).", "rev-vdW-DF2 search for a saddle and its ends in our DFT code, with the learned potential PET-MAD choosing the steps, 2 runs (76 atoms): 375 to 749 s each on 16 vCPUs (AMD EPYC).", "rev-vdW-DF2 relaxation of a slab in our DFT code (72 atoms): 31 s on 16 vCPUs (AMD EPYC).", "rev-vdW-DF2 single point on a slab in our DFT code, with a search for lower electronic states, 3 runs (72 to 76 atoms): 19 to 363 s each on 16 vCPUs (AMD EPYC).", "r²SCAN+rVV10 single point on a slab in our DFT code, with a search for lower electronic states, 2 runs (72 to 76 atoms): 95 to 133 s each on 16 vCPUs (AMD EPYC).", "optB88-vdW single point on a slab in our DFT code, with a search for lower electronic states, 2 runs (72 to 76 atoms): 30 to 51 s each on 16 vCPUs (AMD EPYC).", "RPBE single point on a slab in our DFT code, with a search for lower electronic states, 2 runs (72 to 76 atoms): 39 to 63 s each on 16 vCPUs (AMD EPYC).", "searches for saddles and their ends with a learned potential, and not DFT (76 atoms): 18 s on one shared H100.", "rev-vdW-DF2 force constants of an adsorbate by finite differences in our DFT code (76 atoms): 516 s on 16 vCPUs (AMD EPYC)."]}